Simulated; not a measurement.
{"formula": "Ag5F7", "space_group": "P-1", "property": "relaxed structure and formation energy", "method": {"name": "r²SCAN", "program": "dft", "known_error": "On oxides and halides in our tests, it missed measured formation enthalpies by 0.07 eV per atom and volumes by 1% on average. Its competing phases and elements may have used any of our builds. Put on one zero, their energies agreed within 0.13 meV per atom in nine of ten, but about one magnetic run in fifty ended in another state."}, "notes": ["The hull is built from a list of measured and predicted phases of these elements, in the same method. Most of those were relaxed by a learned potential and then loosely by DFT, which in a few left the potential's cell as it was.", "In our tests the cohesive energies of 22 transition metals missed by 0.4 eV per atom on average, and a compound carries its elements' errors in proportion.", "A label such as Ag1 counts that element's sites, in the structure's order.", "The formation energy is relative to fcc Ag and F₂ molecules.", "Our list of phases has no other structure of this formula, so none was compared.", "Its gap is called direct or indirect in the zone of the magnetic cell, which is twice as large as the crystal's primitive cell and folds its bands.", "r²SCAN can choose the wrong magnetic order, or give one to a crystal that really has none."], "caution": "Some of these results are doubtful; see the notes after them.", "structure": {"cell": {"a": 3.348, "b": 5.68, "c": 9.579, "alpha": 104.77, "beta": 92.27, "gamma": 100.23}, "sites": [["Ag", "1a", 0, 0, 0], ["Ag", "2i", 0.14, 0.2248, 0.417], ["Ag", "2i", 0.3426, 0.5983, 0.1935], ["F", "1f", 0.5, 0, 0.5], ["F", "2i", -0.0376, 0.9387, 0.2097], ["F", "2i", 0.209, 0.4997, 0.6362], ["F", "2i", 0.2943, 0.6917, 0.9497]], "relaxed_in": "r²SCAN", "before_relaxation": {"source": "a calculated one from the Alexandria database", "space_group": "P-1", "cell": {"a": 3.472, "b": 5.794, "c": 9.979, "alpha": 105.43, "beta": 97.3, "gamma": 97.69}, "sites": [["Ag", "1a", 0, 0, 0], ["Ag", "2i", 0.12, 0.2242, 0.4208], ["Ag", "2i", 0.3958, 0.6122, 0.1851], ["F", "1f", 0.5, 0, 0.5], ["F", "2i", 0.0111, 0.9534, 0.2107], ["F", "2i", 0.2513, 0.5075, 0.6346], ["F", "2i", 0.2786, 0.6812, 0.9488]]}}, "values": {"formation_energy_eV_per_atom": -1.25, "energy_above_hull_meV_per_atom": 2, "cohesive_energy_eV_per_atom": 2.96, "band_gap_eV": 0.28, "gap_is_direct": true, "least_direct_gap_eV": 0.28, "density_g_per_cm3": 6.47, "volume_Å3_per_atom": 14.39, "magnetic_order": "antiferromagnetic", "kind_of_order_is_decided_in_this_method": true, "net_moment_μB_per_formula_unit": 0.0, "dimensions_of_bonding": 3, "is_polar": false, "nearest_neighbours_Å": {"Ag–F": 2.12}, "neighbours": {"Ag1": "6 F (2 at 2.12, 2 at 2.13 and 2 at 2.63 Å) [AgF₆ octahedron, uneven bonds, angles 82 to 98°]", "Ag2": "6 F (4 at 2.17 to 2.25 and 2 at 2.56 to 2.60 Å) [AgF₆ octahedron, uneven bonds, angles 81 to 103°]", "Ag3": "7 F at 2.40 to 2.59 Å", "F1": "4 Ag (2 at 2.17 and 2 at 2.56 Å, the nearest two 180° apart)", "F2": "4 Ag (2 at 2.13 to 2.20 and 2 at 2.47 to 2.54 Å, the nearest two 126° apart)", "F3": "5 Ag at 2.25 to 2.60 Å", "F4": "5 Ag (1 at 2.12 and 4 at 2.40 to 2.63 Å)"}, "shortest_distances_of_other_pairs_Å": {"Ag–Ag": 3.35}, "lowest_mixture_of_other_formulas": [{"formula": "Ag3F4", "space_group": "I-42d", "share_of_atoms": 0.875, "formation_energy_eV_per_atom": -1.241, "structure_is_by_analogy": true}, {"formula": "AgF2", "space_group": "Pbca", "share_of_atoms": 0.125, "formation_energy_eV_per_atom": -1.328, "structure_is_from": "the Materials Project"}], "energy_above_that_mixture_meV_per_atom": 2}, "notes_on_the_results": {"notes": ["DFT reaches this structure both by itself and after a learned potential has taken the relaxation's first steps. Its relaxation looked for no distortion of lower symmetry, except any that an order of spins or orbitals brings. A separate calculation of its harmonic phonons, in the same method, gave an imaginary mode. That may mean that the crystal would distort at 0 K, but in a metal or a magnet it can also be only an error of that calculation. These values are for the structure as given.", "Through its 6 F, Ag1 shares edges with 8 Ag, and corners with 6 Ag (Ag–F–Ag 126 to 159°). Through its 6 F, Ag2 shares edges with 6 Ag, and corners with 9 Ag (Ag–F–Ag 110 to 180°). Through its 7 F, Ag3 shares faces with 2 Ag, edges with 6 Ag, and corners with 8 Ag.", "Without a U, the gap in r²SCAN of a compound with moments on an open d shell can be several times too narrow."]}, "run_times": {"relaxation_and_ground_state": ["The learned potential PET-MAD, first guess at the structure, which DFT may not use (12 atoms): 12 s on 4 vCPUs (Intel Xeon).", "r²SCAN single point, 2 runs (12 atoms, spin-polarised): 18 s (48 k-points) and 19 s (56 k-points) on 4 vCPUs (AMD EPYC).", "r²SCAN single point, 27 runs: from 9 s (12 atoms, 180 k-points, spin-polarised, light settings) to 60 s (24 atoms, 320 k-points, spin-polarised) on 16 vCPUs, summing to 8.6 min.", "r²SCAN relaxation, 8 runs (spin-polarised): from 14 s (12 atoms, 112 k-points, 2 steps) to 74 s (12 atoms, 240 k-points, 4 steps) on 16 vCPUs, summing to 5.0 min.", "r²SCAN single point, 2 runs (spin-polarised, light settings): 88 s (24 atoms, 90 k-points) and 89 s (12 atoms, 180 k-points) on 16 vCPUs (AMD EPYC).", "r²SCAN single point with band energies, 3 runs (24 atoms, 320 k-points, spin-polarised): from 57 s (bands at 30 k-points) to 95 s (bands at 225 k-points) on 16 vCPUs (AMD EPYC), summing to 3.6 min.", "Together these used 5.4 vCPU-hours."]}}